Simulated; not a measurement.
{"material": "amorphous Fe₆₉Si₁₇B₁₄", "nominal_atomic_percent": {"B": 14.0, "Fe": 69.0, "Si": 17.0}, "how_its_cells_were_made": "The learned potential PET-OMat-S 1.0 cooled 4 melts of about 100 atoms (starting temperature 2300 to 2500 K) at 63 to 68 K/ps, with its pressure corrected to DFT's, to 45% of their starting temperature, and then to 300 K in a few ps. VASP, in r²SCAN at one k-point, with collinear spin from a ferromagnetic start, then relaxed each glass's atoms and volume at 0 K. So fast a quench leaves more disorder than a real glass has, and the composition may really crystallise or unmix.", "cell": "Number 2 of 4. One cell's values scatter about the glass's.", "atoms_in_the_cell": {"B": 14, "Fe": 69, "Si": 17}, "structure": {"method": "A learned potential's quench, relaxed in r²SCAN by VASP.", "cubic_cell_side_angstrom": 10.286, "positions_angstrom": {"B": [[10.09, 3.99, 9.33], [3.85, 5.68, 7.78], [7.34, 3.59, 1.77], [6.29, 1.37, 3.23], [3.34, 0.33, 2.5], [2.34, 1.8, 2.35], [7.23, 10.15, 2.84], [4.45, 3.01, 0.62], [7.9, 2.24, 0.72], [6.95, 5.16, 7.98], [5.41, 6.42, 1.94], [5.1, 8.21, 9.61], [9.27, 6.56, 6.23], [5.28, 4.81, 8.26]], "Fe": [[6.66, 3.8, 9.81], [3.71, 4.46, 9.7], [9.6, 1.09, 0.75], [5.23, 9.18, 6.34], [5.38, 4.43, 1.64], [4.21, 7.24, 5.08], [0.45, 7.86, 6.8], [9.95, 8.95, 0.88], [3.47, 7.07, 9.48], [2.75, 3.79, 1.82], [0.36, 9.71, 5.06], [6.02, 6.25, 9.89], [6.54, 0.74, 7.19], [2.51, 5.31, 5.83], [10.23, 7.21, 9.28], [3.48, 1.27, 0.62], [5.37, 1.08, 4.97], [1.25, 5.21, 0.17], [0.26, 5.83, 4.84], [5.19, 5.18, 6.02], [8.61, 7.95, 5.0], [8.5, 3.49, 7.9], [0.42, 2.25, 2.52], [6.02, 8.2, 1.17], [8.07, 7.09, 7.82], [7.45, 5.68, 1.55], [8.07, 8.2, 2.47], [6.16, 8.71, 4.0], [6.39, 6.13, 3.74], [6.78, 9.0, 8.8], [8.99, 1.23, 6.86], [5.24, 10.15, 2.26], [2.49, 1.37, 8.52], [6.28, 3.52, 3.74], [1.72, 7.64, 0.99], [2.38, 1.01, 4.31], [1.36, 3.61, 8.12], [7.86, 5.07, 5.77], [1.8, 3.49, 4.11], [1.35, 2.65, 0.25], [1.74, 8.71, 8.77], [9.26, 3.72, 0.88], [7.55, 1.48, 9.18], [3.63, 3.61, 7.45], [6.18, 3.17, 7.08], [8.82, 3.93, 3.66], [4.09, 9.64, 8.49], [1.67, 2.11, 6.26], [9.22, 9.59, 8.93], [10.12, 1.84, 8.85], [2.03, 6.23, 3.11], [1.84, 5.99, 8.24], [5.36, 7.15, 7.76], [8.53, 5.42, 9.57], [2.67, 9.75, 6.23], [3.52, 9.14, 0.63], [4.89, 2.17, 9.02], [9.79, 6.49, 1.34], [4.29, 2.26, 2.95], [7.84, 0.09, 4.79], [7.65, 10.1, 0.84], [9.94, 1.68, 4.67], [4.09, 5.04, 3.64], [6.03, 1.98, 1.27], [0.23, 7.96, 3.21], [8.15, 1.85, 2.72], [3.94, 7.77, 2.7], [1.4, 10.11, 2.25], [10.03, 5.33, 7.54]], "Si": [[0.52, 4.61, 2.44], [1.29, 0.15, 10.17], [7.71, 2.49, 5.34], [0.71, 0.07, 7.39], [1.91, 7.79, 4.86], [10.21, 3.71, 5.88], [4.02, 3.12, 5.16], [6.56, 7.21, 5.83], [8.2, 9.28, 6.83], [3.93, 9.53, 4.25], [8.75, 6.23, 3.48], [3.48, 5.94, 1.25], [5.52, 0.13, 10.17], [8.08, 7.7, 0.03], [9.44, 10.19, 2.93], [4.17, 1.27, 6.91], [3.14, 7.65, 7.15]]}}, "density": {"method": "The volume that VASP's r²SCAN gave after the learned potential's quench.", "known_error": "Against 31 measured amorphous metals it was 3% high on average, and its root-mean-square error in a change was 9%.", "g_per_cm3": 6.84}}